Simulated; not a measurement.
{"formula": "SrGaMoO5", "space_group": "C2/c", "property": "electric field gradients and quadrupole couplings", "method": {"name": "r²SCAN+U (U = 2.7 eV on Mo)", "program": "dft", "known_error": "In our tests on 74 crystals, none a known magnet or with a U, 83 quadrupole couplings lay typically 10% from the measured ones, but small ones can be far off, and in four salts with nearly degenerate d orbitals Fe's Mössbauer splittings were mostly 1.6 to 3 times too large."}, "notes": ["The gradients are for atoms at rest. Vzz is the tensor's principal value of largest size. A coupling is the size of eQVzz/h, for the isotope's tabulated quadrupole moment Q (Stone, IAEA, INDC(NDS)-0833, 2021). A site's number counts its element's sites in the structure's order.", "The gradients are those of the magnetic state, whose order, uneven filling of the orbitals or slight distortion can give a site a gradient or an asymmetry that the structure's symmetry forbids. Where it makes a site's atoms differ, the largest is given. An NQR line leaves out the hyperfine field of that order, which would split it.", "The remaining notes are on the crystal's structure and ground state.", "The gap in r²SCAN+U may be too narrow, but a U on Mo or W can also open a gap in a crystal that is really a metal.", "r²SCAN+U can choose the wrong magnetic order, or give one to a crystal that really has none.", "A U can give moments to a compound with one d electron that really has none, as it does the metal SrVO₃, and VO₂, whose ions really pair."], "caution": "The crystal's structure or ground state is in some doubt; see the notes after the results.", "structure": {"cell": {"a": 6.893, "b": 9.213, "c": 7.486, "beta": 114.72}, "sites": [["Sr", "4e", 0, 0.326, 0.25], ["Ga", "4e", 0, 0.6903, 0.25], ["Mo", "4a", 0, 0, 0], ["O", "4e", 0, 0.0563, 0.25], ["O", "8f", 0.0946, 0.2046, 0.5946], ["O", "8f", 0.2049, 0.4405, 0.9069]], "relaxed_in": "r²SCAN+U (U = 2.7 eV on Mo)", "starting_structure": "a calculated one from the Alexandria database"}, "values": {"sites": {"Sr": {"Vzz_1e21_V_per_m2": 10.3, "asymmetry": 0.03, "isotope": "87Sr", "quadrupole_coupling_size_MHz": 75.8, "highest_NQR_line_MHz": 12.6}, "Ga": {"Vzz_1e21_V_per_m2": 4.09, "asymmetry": 0.5, "Vzz_axis": "at 88° to its shortest bond (to O)", "isotope": "69Ga", "quadrupole_coupling_size_MHz": 16.9, "highest_NQR_line_MHz": 8.81}, "Mo": {"Vzz_1e21_V_per_m2": -12.9, "asymmetry": 0.59, "isotope": "95Mo", "quadrupole_coupling_size_MHz": 6.87, "highest_NQR_line_MHz": 1.94}, "O1": {"Vzz_1e21_V_per_m2": 3.82, "asymmetry": 0.03, "isotope": "17O", "quadrupole_coupling_size_MHz": 2.37, "highest_NQR_line_MHz": 0.71}, "O2": {"Vzz_1e21_V_per_m2": 6.09, "asymmetry": 0.1, "isotope": "17O", "quadrupole_coupling_size_MHz": 3.77, "highest_NQR_line_MHz": 1.13}, "O3": {"Vzz_1e21_V_per_m2": 5.56, "asymmetry": 0.21, "isotope": "17O", "quadrupole_coupling_size_MHz": 3.44, "highest_NQR_line_MHz": 1.02}}}, "ground_state": {"method": "r²SCAN+U", "program": "dft", "energy_above_hull_meV_per_atom": 66, "magnetic_order": "antiferromagnetic"}, "notes_on_the_results": {"notes": ["By Löwdin's projections, Ga's p orbital along the axis of Vzz holds 0.41 electrons, and the two across it 0.44 each on average. These counts move charge from anions to cations, so they compare only between sites with like neighbours, and to about 0.03 electron. In our tests an imbalance of under 0.2 electron followed the gradient poorly.", "The remaining notes are on the crystal's structure and ground state.", "The electrons with a U may settle in several states, and this is the lowest that a search found in this cell."]}, "run_times": {"this_property": ["r²SCAN+U single point with electric field gradients (32 atoms, 90 k-points, spin-polarised): 36 s on 16 vCPUs (AMD EPYC).", "r²SCAN+U single point (32 atoms, 90 k-points, spin-polarised): 59 s on 16 vCPUs (AMD EPYC).", "Together these used 25 vCPU-minutes."]}}